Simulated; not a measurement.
{"formula": "Ni2Zn3Ge", "space_group": "Fd-3m", "property": "thermal expansion", "method": {"name": "the quasi-harmonic approximation to first order (Grüneisen's relation), by finite displacements in r²SCAN", "program": "The DFT code for the forces and stresses, with our own scripts for the phonons and their sums", "known_error": "In our test of r²SCAN on 24 metals, mostly elements, the mean coefficient near 300 K was typically 10% from the measured one, and nine in ten were within 27%."}, "notes": ["The phonons are frozen waves at one special wavevector, in a supercell of 48 atoms, with the crystal pulled and pushed by up to 0.8%.", "The modes and the stiffness are kept as at 0 K, so above 300 K a real crystal's coefficient usually rises further than these do.", "The full quasi-harmonic approximation, which lets the crystal soften as it swells, is no surer than the first order. Here the full approximation takes each frequency as a straight line in the strain. In our test on seven cubic crystals, a fifth to a third of its rise over the first-order value came from that simplification.", "In our test, a finer set of wavevectors typically moved the Grüneisen parameter of a group of modes by under 0.1, but by up to 0.4, and its mean frequency by up to 6%.", "The listed modes are at the volume of 0 K, and their Grüneisen parameters are for pressure from all sides. A single mode's is less sure than a group's, above all at a low frequency.", "Left out are defects, melting and other changes of phase, and any anharmonicity beyond the modes' shift with strain.", "In our test the first-order coefficient in plain r²SCAN was 15% too low for Ti, and 11% for Cu.", "A mean coefficient is over the directions, and at one temperature unless a range is named. The bulk moduli are Reuss's bound. Those at 0 and 300 K are the static lattice's at those temperatures' volumes, so they have only the softening that comes from swelling. The modes are grouped by frequency, and their Grüneisen parameters are weighted by heat capacity. Those, the thermal pressures and any compliances are at the volume of 0 K with zero-point motion, and the mean coefficient is the thermal pressure over three times the modulus there."], "caution": "Some of these results are doubtful; see the notes after them.", "values": {"mean_linear_expansion_at_300_K_1e-6_per_K": 16.0, "mean_linear_expansion_by_temperature_1e-6_per_K": {"100 K": 11.2, "200 K": 15.0, "300 K": 16.0, "400 K": 16.4, "500 K": 16.6, "700 K": 16.8, "1000 K": 16.9, "1300 K": null}, "mean_linear_expansion_from_300_to_1000_K_1e-6_per_K": 16.7, "fully_quasi_harmonic_expansion_at_300_K_1e-6_per_K": 17.7, "electrons_part_of_expansion_1e-6_per_K": 0.1, "mean_gruneisen_parameter_at_300_K": 2.16, "mean_frequency_by_third_of_the_modes_cm-1": {"lowest": 83, "middle": 146, "highest": 239}, "gruneisen_parameter_by_third_of_the_modes": {"lowest": 2.3, "middle": 2.1, "highest": 2.2}, "part_of_mean_expansion_by_third_of_the_modes_1e-6_per_K": {"lowest": 5.8, "middle": 5.1, "highest": 5.0}, "thermal_pressure_at_300_K_MPa_per_K": 6.6, "zero_point_swelling_percent_of_volume": 0.56, "volume_at_300_K_Å3_per_atom": 13.17, "density_at_300_K_g_per_cm3": 8.12, "static_bulk_modulus_GPa": 140, "bulk_modulus_at_0_K_GPa": 137, "bulk_modulus_at_300_K_GPa": 131, "heat_capacity_at_constant_pressure_at_300_K_J_per_K_mol_atoms": 24.6, "specific_heat_at_300_K_J_per_g_K": 0.382, "electrons_part_of_heat_capacity_J_per_K_mol_atoms": 0.2, "calculated_wavevectors": [{"at": "X", "modes_as_cm-1_and_gruneisen_parameter": [[59, 2.3], [59, 2.3], [63, 2.2], [63, 2.2], [72, 2.3], [72, 2.3], [73, 2.3], [73, 2.3], [77, 2.2], [77, 2.2], [78, 2.5], [78, 2.5], [81, 2.3], [81, 2.3], [88, 2.0], [88, 2.0], [92, 2.6], [92, 2.6], [97, 1.6], [97, 1.6], [109, 2.3], [109, 2.3], [112, 2.7], [112, 2.7], [120, 1.1], [120, 1.1], [121, 2.0], [121, 2.0], [125, 2.6], [125, 2.6], [131, 2.1], [131, 2.1], [140, 1.8], [140, 1.8], [141, 2.3], [141, 2.3], [145, 2.4], [145, 2.4], [149, 1.9], [149, 1.9], [150, 2.1], [150, 2.1], [168, 2.1], [168, 2.1], [178, 2.16], [178, 2.16], [184, 2.22], [184, 2.22], [190, 2.38], [190, 2.38], [193, 2.07], [193, 2.07], [198, 2.12], [198, 2.12], [222, 2.22], [222, 2.22], [230, 2.28], [230, 2.28], [235, 2.16], [235, 2.16], [245, 2.25], [245, 2.25], [246, 2.16], [246, 2.16], [251, 2.24], [251, 2.24], [254, 2.22], [254, 2.22], [300, 2.05], [300, 2.05], [300, 2.02], [300, 2.02]]}]}, "measured": ["Measured: density 7.96 g/cm³ (Ni2SiZn3 type, X-ray density, X-ray diffraction)."], "structure": {"origin_choice": 2, "cell": {"a": 10.756}, "sites": [["Ni", "32e", 0.2136, 0.2136, 0.2136], ["Zn", "48f", 0.441, 0.125, 0.125], ["Ge", "16c", 0, 0, 0]], "relaxed_in": "r²SCAN", "starting_structure": "a calculated one from the Materials Project"}, "ground_state": {"method": "r²SCAN", "program": "dft", "energy_above_hull_meV_per_atom": 13, "magnetic_order": "none"}, "notes_on_the_results": {"notes": ["The wavevectors were chosen by the learned potentials PET-OMAD and PET-MAD, which give 16.3 and 17.0 × 10⁻⁶/K for the mean coefficient at 300 K, on structures that the potentials relaxed and DFT didn't. In our tests on smaller cells such a set typically missed a denser one's mean coefficient by 1%, and one time in ten by 4%.", "By 1300 K its mean length has changed by over 1.7%, beyond which this first-order theory isn't trusted. At face value, and if the crystal stays solid, its mean coefficient is 17.0 × 10⁻⁶/K at 1300 K, which isn't counted as a result.", "No mode at these wavevectors has a negative Grüneisen parameter.", "In DFT the crystal has no imaginary mode at the wavevectors that were calculated for these numbers, near the volume that zero-point motion gives it. The electrons are smeared by 0.25 eV, which can hide an instability that comes from states near the Fermi level. The crystal is stable throughout the zone in the learned potentials PET-OMAD, PET-MAD and PET-OMat, on structures that the potentials relaxed and DFT didn't.", "A separate calculation of its harmonic spectrum, by frozen waves, found no imaginary mode at its own wavevectors."]}, "run_times": {"this_property": ["The learned potential PET-OMAD, relaxation, and quasi-harmonic phonons in supercells (24-atom unit cell): 2.4 min on 4 vCPUs (AMD EPYC).", "The learned potential PET-MAD, relaxation, and quasi-harmonic phonons in supercells (24-atom unit cell): 3.7 min on 4 vCPUs (AMD EPYC).", "The learned potential PET-OMat, relaxation, and quasi-harmonic phonons in supercells (24-atom unit cell): 2.4 min on 4 vCPUs (AMD EPYC).", "r²SCAN single point, 10 runs (24 atoms, 5×5×5 k-mesh): 21 to 28 s each on 4 vCPUs (AMD EPYC), summing to 4.2 min.", "r²SCAN single point, 12 runs (48 atoms, 54 k-points): 63 s to 2.1 min each on 16 vCPUs, summing to 19 min.", "Together these used 5.9 vCPU-hours."]}}